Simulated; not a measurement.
{"formula": "KMnSnCl5", "space_group": "C2/c", "property": "magnetic ordering temperature, exchange couplings and magnons", "method": {"name": "r²SCAN+U+rVV10 (U = 1.7 eV on Mn) fit to collinear orders' energies, with a classical Monte Carlo", "program": "The DFT code and UppASD 6.0.2", "known_error": "On oxides and fluorides with a U it was mostly too low, and came within a quarter of the measured ordering temperature for 7 of 9 in our first test but only 1 of 11 in a second, where it gave 0.1 to 2 times the measured one, and it was far too high for a ferromagnetic iodide."}, "notes": ["These values belong to the calculated collinear order, which may well not be the real one, and another order would have others.", "The couplings are from the energies of collinear orders, with the relaxed crystal held. 15 runs were made, in cells of up to 32 atoms. The k-meshes have 12 to 27 points.", "The model leaves out anisotropy, which can hold a collinear order against a small gain.", "The Curie–Weiss temperature is much rougher than an ordering temperature, and can have the wrong sign where couplings compete.", "A coupling's neighbours are the number of such pairs that an atom of its first site has, on average.", "With the same couplings, quantum spins S would have mean-field and Curie–Weiss temperatures (S + 1)/S times as large as these classical ones.", "With a U the couplings and magnons may still be too strong. Classical spins order too low, which can hide that in the temperature.", "The values leave out spin–orbit coupling.", "The remaining notes are on the crystal's structure and ground state.", "In our tests on five chlorides and bromides, the gap in r²SCAN with a U was up to 1.5 eV too narrow.", "r²SCAN+U+rVV10 can choose the wrong magnetic order, or give one to a crystal that really has none."], "caution": "Some of these results are doubtful; see the notes after them.", "values": {"neel_temperature_K": null, "mean_field_temperature_K": null, "curie_weiss_temperature_K": -5.3, "model_keeps_the_order": false, "magnon_bandwidth_meV": null, "mean_spins_with_what_they_induce_μB": {"Mn": 5.0}, "chief_couplings": [{"pair": "Mn–Mn", "distance_Å": 5.4, "neighbours": 2, "spins": "opposed", "J_meV": -0.12}, {"pair": "Mn–Mn", "distance_Å": 6.57, "neighbours": 2, "spins": "opposed", "J_meV": 0.01}, {"pair": "Mn–Mn", "distance_Å": 7.54, "neighbours": 4, "spins": "parallel", "J_meV": -0.06}, {"pair": "Mn–Mn", "distance_Å": 7.88, "neighbours": 2, "spins": "opposed", "J_meV": -0.02}, {"pair": "Mn–Mn", "distance_Å": 8.87, "neighbours": 2, "spins": "parallel", "J_meV": -0.01}, {"pair": "Mn–Mn", "distance_Å": 9.11, "neighbours": 2, "spins": "opposed", "J_meV": -0.44}]}, "structure": {"cell": {"a": 8.874, "b": 12.182, "c": 9.656, "beta": 112.6}, "sites": [["K", "4e", 0, 0.3548, 0.25], ["Mn", "4e", 0, 0.6828, 0.25], ["Sn", "4a", 0, 0, 0], ["Cl", "4e", 0, 0.1042, 0.25], ["Cl", "8f", 0.1335, 0.2073, 0.6305], ["Cl", "8f", 0.1695, 0.4338, 0.947]], "relaxed_in": "r²SCAN+U+rVV10 (U = 1.7 eV on Mn)", "starting_structure": "a calculated one from the Alexandria database"}, "ground_state": {"method": "r²SCAN+U+rVV10", "program": "dft", "energy_above_hull_meV_per_atom": 83, "magnetic_order": "antiferromagnetic"}, "notes_on_the_results": {"notes": ["They are fitted to E = −Σ J e·e over pairs of unit vectors, so a positive J favours parallel spins. There are 6 couplings, out to 9.1 Å, which take in those of longer bonds. The fit misses the energies by 0.00 meV per spin, where those energies span 1.1 meV per spin.", "All of one atom's couplings add up to: Mn +0.88 meV. In such a sum each counts as positive where it favours this order. In the model, parallel spins lie 1.1 meV per spin above this order, with the structure held.", "Cooled in UppASD, the model ends in a spiral or canted state, 0.01 meV per spin below this order. That gain is 2.5% of the cooled state's energy. In that state the Mn–Mn pairs at 5.40 Å that are opposed in this order have a mean cosine of −0.47, and the Mn–Mn pairs at 7.54 Å that are parallel in this order have a mean cosine of +0.22.", "In a classical Monte Carlo (UppASD) the cooled state orders at 0.55 K, against 3.5 K in mean field. Since that state isn't the collinear order that was calculated, neither of its temperatures is given as a value. In one direction the order has next to no stiffness, so the Monte Carlo's figure depends much on the shape of the sample that was simulated, and isn't given as a value."]}, "run_times": {"this_property": ["r²SCAN+U+rVV10 single point, 15 runs (spin-polarised): from 5 s (16 atoms, 3×3×3 k-mesh) to 47 s (32 atoms, 12 k-points) on 16 vCPUs, summing to 3.9 min.", "UppASD, classical Heisenberg Monte Carlo temperature scan with the model's ground state (2 spins and 14 couplings per cell, supercells of some thousands of spins): 39 s on 16 vCPUs (Intel Xeon).", "Together these used 73 vCPU-minutes."]}}